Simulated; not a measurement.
{"formula": "Gd5As2O10Br", "space_group": "C2/m", "property": "electric field gradients and quadrupole couplings", "method": {"name": "r²SCAN", "program": "dft", "known_error": "In our tests on 74 crystals, none a known magnet or with a U, 83 quadrupole couplings lay typically 10% from the measured ones, but small ones can be far off, and in four salts with nearly degenerate d orbitals Fe's Mössbauer splittings were mostly 1.6 to 3 times too large."}, "notes": ["The gradients are for atoms at rest. Vzz is the tensor's principal value of largest size. A coupling is the size of eQVzz/h, for the isotope's tabulated quadrupole moment Q (Stone, IAEA, INDC(NDS)-0833, 2021). A site's number counts its element's sites in the structure's order.", "Spin–orbit coupling is left out, which can move the gradients at and beside Gd. In our tests it moved some heavy elements' by next to nothing, and Bi's in Bi₂Se₃ by over half.", "The gradient at Gd1, Gd2 and Gd3 is less sure than the known error says: in our tests on three metals, Gd's was 0.4 to 1.6 times the measured one.", "The gradients are those of the magnetic state, whose order, uneven filling of the orbitals or slight distortion can give a site a gradient or an asymmetry that the structure's symmetry forbids. Where it makes a site's atoms differ, the largest is given. An NQR line leaves out the hyperfine field of that order, which would split it.", "The remaining notes are on the crystal's structure and ground state.", "The gap in r²SCAN is typically 20 to 30% too narrow, by our tests.", "r²SCAN can choose the wrong magnetic order, or give one to a crystal that really has none."], "caution": "Some of these results are doubtful; see the notes after them.", "values": {"sites": {"Gd1": {"Vzz_1e21_V_per_m2": -9.6, "asymmetry": 0.45, "isotope": "155Gd", "quadrupole_coupling_size_MHz": 295, "highest_NQR_line_MHz": 152}, "Gd2": {"Vzz_1e21_V_per_m2": 18.4, "asymmetry": 0.05, "isotope": "155Gd", "quadrupole_coupling_size_MHz": 566, "highest_NQR_line_MHz": 283}, "Gd3": {"Vzz_1e21_V_per_m2": -12.7, "asymmetry": 0.97, "isotope": "155Gd", "quadrupole_coupling_size_MHz": 391, "highest_NQR_line_MHz": 224}, "As": {"Vzz_1e21_V_per_m2": -25.2, "asymmetry": 0.2, "isotope": "75As", "quadrupole_coupling_size_MHz": 189, "highest_NQR_line_MHz": 95.3}, "O1": {"Vzz_1e21_V_per_m2": 8.42, "asymmetry": 0.19, "isotope": "17O", "quadrupole_coupling_size_MHz": 5.21, "highest_NQR_line_MHz": 1.55}, "O2": {"Vzz_1e21_V_per_m2": 0.78, "asymmetry": 0.54, "isotope": "17O", "quadrupole_coupling_size_MHz": 0.48, "highest_NQR_line_MHz": 0.137}, "O3": {"Vzz_1e21_V_per_m2": 8.72, "asymmetry": 0.09, "isotope": "17O", "quadrupole_coupling_size_MHz": 5.4, "highest_NQR_line_MHz": 1.62}, "Br": {"Vzz_1e21_V_per_m2": 9.55, "asymmetry": 0.41, "Vzz_axis": "at 77° to its shortest bond (to O)", "isotope": "79Br", "quadrupole_coupling_size_MHz": 71.3, "highest_NQR_line_MHz": 36.6}}}, "structure": {"cell": {"a": 12.191, "b": 5.601, "c": 8.902, "beta": 116.11}, "sites": [["Gd", "2a", 0, 0, 0], ["Gd", "4i", 0.2554, 0, 0.877], ["Gd", "4i", 0.4995, 0, 0.7095], ["As", "4i", 0.217, 0, 0.3907], ["O", "4i", 0.3637, 0, 0.4002], ["O", "8j", 0.1197, 0.2533, 0.9135], ["O", "8j", 0.1424, 0.2362, 0.2427], ["Br", "2c", 0, 0, 0.5]], "relaxed_in": "r²SCAN", "starting_structure": "a guess, made by putting other elements into another crystal's structure, and relaxing or resizing it with learned potentials"}, "ground_state": {"method": "r²SCAN", "program": "dft", "energy_above_hull_meV_per_atom": 0, "magnetic_order": "antiferromagnetic"}, "notes_on_the_results": {"notes": ["By Löwdin's projections, Br's p orbital along the axis of Vzz holds 1.79 electrons, and the two across it 1.83 each on average. These counts move charge from anions to cations, so they compare only between sites with like neighbours, and to about 0.03 electron. In our tests an imbalance of under 0.2 electron followed the gradient poorly.", "Where the asymmetry is near 1, Vzz's sign and axis say little."]}, "run_times": {"this_property": ["r²SCAN single point with electric field gradients (36 atoms, 98 k-points, spin-polarised): 3.4 min on 16 vCPUs (Intel Xeon).", "r²SCAN single point (36 atoms, 98 k-points, spin-polarised): 3.1 min on 16 vCPUs (Intel Xeon).", "Together these used 1.7 vCPU-hours."]}}